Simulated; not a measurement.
{"series": "the passivants of one O vacancy (at O211, a vacancy of O) in a stack of amorphous Al₂O₃ on amorphous SiO₂, by the passivant", "what_changes": "the passivant", "about": "These values are gathered from the members' own records, and the series may have further members that aren't given here. A pair of members is compared in the methods that have both. The methods disagree on it if two put it in opposite orders, each by more than any stated margin, and it's otherwise too close to tell if one is within that margin. Signs are counted likewise. A percentage is null where the mean size is within the margin. Agreement between methods doesn't show that they're right.", "quantities": [{"quantity": "the binding energy against the free atoms or radicals, in eV, with the Fermi level at mid-gap in amorphous Al₂O₃", "methods_and_checks": ["Plane-wave PAW DFT, with waves that fade out about a cutoff of 510 eV and end at 561, the one k-point (¼, ¼, ¼) and 0.01 eV of Gaussian smearing. The meta-GGA r²SCAN and the screened hybrid HSE06 each relaxed all the atoms, at a fixed lattice. The learned potential PET-MAD proposed the forms. Each defect is in its lowest held charge, and a group such as OH is whole unless a note says otherwise. A layer's band edges are calculated apart, in the same functional on a k-mesh, and lined up by the potential at its inner atoms. They are the bulk material's, and lack a thin layer's confinement, though a monolayer's are those of the lone sheet. A crystal's have r²SCAN's shift from spin–orbit coupling, which nothing else has, and a glass's lie in the tails of its bands. Against 10 measured activation energies of H₂'s reaction with dangling bonds and of the H's loss, with zero-point terms, HSE06 was 0.35 eV off on average (16% of their size). That missed our marks, but beat predicting no change between like cases. The others' mean misses were: HISS 0.36 eV (17%), r²SCAN 0.39 eV (18%). At the Si and Ge of a channel, its barriers counted from H₂ in the gas were on average 0.33 eV too low (21%), and its energies to free an H atom 0.48 eV too high (18%). Some of the measured barriers count from H₂ dissolved in the oxide, which could move that first error by 0.1 eV (6%) either way. Those are all in Si, SiGe, SiC or SiO₂, and no other material's, passivant's or step's energy was checked. r²SCAN's anharmonic X–H stretches were on average 2.6% from 12 measured ones, some of them on free surfaces. That failed our check, as it did no better between like cases than predicting no change. Against 10 measured levels of dangling bonds at Si and SiC under SiO₂, HSE06 was 0.58 eV off on average (28% of the gap). That failed our check, as it did no better between like cases than predicting no change. On Si its +1/0 levels were on average 0.31 eV too low (28%), and its 0/−1 levels 0.13 eV too high (12%). On SiC those of a C adatom over a second-layer C, which may not be the measured centre, were 2.01 eV too high (62%). Against 46 measured levels of main-group defects in bulk crystals, placed in the middle of such stacks' channels, HSE06 gave a value for 43, and was 0.13 eV off on average (7% of the gap). That missed our marks, but beat predicting no change between like cases. Against 24 measured levels of transition metals placed likewise, HSE06 was 0.18 eV off on average (13% of the gap). That passed our check. Against 9 measured levels in insulators, which are less surely assigned, HSE06 gave a value for 7, and was 0.54 eV off on average (8% of the insulator's calculated gap), mostly too low. That missed our marks, but beat predicting no change between like cases. Against 36 measured valence offsets at insulators, HSE06 was 0.73 eV off on average (36% of their size), mostly too low. That missed our marks, but beat predicting no change between like cases. HSE06's isotropic hyperfine couplings were a median of 22% from 9 measured ones. That missed our marks, but beat predicting no change between like cases."], "members": [{"member": "2 F", "HSE06": 13.01, "HISS": 13.44, "r²SCAN": 13.38}, {"member": "2 H", "note": "In HSE06's charge +4 the passivant has left the vacancy's neighbours, and bonds only to O124 and O215. That charge's energies and levels are those of the open vacancy with the passivant beside it. In HSE06's charge +3 the passivant has left the vacancy's neighbours, and bonds only to O222 and O78. That charge's energies and levels are those of the open vacancy with the passivant beside it. With the passivant: In HSE06 these atoms have left their sites in the clean stack, by up to 2.0 Å: in charge +4, Si146, Si158 and O222; in charge +3, Si158 and O222; in charge 0, Si146. The energies and levels of such a charge include that rearrangement.", "HSE06": 7.59, "HISS": 7.86, "r²SCAN": 7.72}, {"member": "F", "note": "At mid-gap HSE06 has the charge 0 when bare, and +1 with the passivant. ", "HSE06": 6.69, "HISS": 7.1, "r²SCAN": 6.58}, {"member": "H", "note": "At mid-gap HSE06 has the charge 0 when bare, and +1 with the passivant. In HSE06's charge +3 the passivant has left the vacancy's neighbours, and bonds only to O222. That charge's energies and levels are those of the open vacancy with the passivant beside it. In HSE06's charge +2 the passivant has left the vacancy's neighbours, and bonds only to O222. That charge's energies and levels are those of the open vacancy with the passivant beside it. With the passivant: In HSE06 these atoms have left their sites in the clean stack, by up to 1.7 Å: in charge +3, Si146, Si158 and O222; in charge +2, Si158; in charge −1, Si146. The energies and levels of such a charge include that rearrangement.", "HSE06": 3.93, "HISS": 4.28, "r²SCAN": 3.65}], "agreement": {"margin": 0.05, "all methods": {"on_each_member's_sign": {"agree": 4, "disagree": 0}, "on_each_pair's_order": {"agree": 6, "disagree": 0}}, "HISS against HSE06": {"on_each_member's_sign": {"agree": 4, "disagree": 0}, "on_each_pair's_order": {"agree": 6, "disagree": 0}, "mean_difference": 0.365, "mean_absolute_difference_as_percent_of_the_mean_size": 4.7, "mean_absolute_difference_in_changes_between_members_as_percent_of_their_mean_size": 1.9}, "r²SCAN against HSE06": {"on_each_member's_sign": {"agree": 4, "disagree": 0}, "on_each_pair's_order": {"agree": 6, "disagree": 0}, "mean_difference": 0.0275, "mean_absolute_difference_as_percent_of_the_mean_size": 2.9, "mean_absolute_difference_in_changes_between_members_as_percent_of_their_mean_size": 7.8}}}, {"quantity": "the energy that passivation takes up, in eV, with atoms exchanged with their elements and the Fermi level at mid-gap in amorphous Al₂O₃", "methods_and_checks": ["Plane-wave PAW DFT, with waves that fade out about a cutoff of 510 eV and end at 561, the one k-point (¼, ¼, ¼) and 0.01 eV of Gaussian smearing. The meta-GGA r²SCAN and the screened hybrid HSE06 each relaxed all the atoms, at a fixed lattice. The learned potential PET-MAD proposed the forms. Each defect is in its lowest held charge, and a group such as OH is whole unless a note says otherwise. A layer's band edges are calculated apart, in the same functional on a k-mesh, and lined up by the potential at its inner atoms. They are the bulk material's, and lack a thin layer's confinement, though a monolayer's are those of the lone sheet. A crystal's have r²SCAN's shift from spin–orbit coupling, which nothing else has, and a glass's lie in the tails of its bands. Against 10 measured activation energies of H₂'s reaction with dangling bonds and of the H's loss, with zero-point terms, HSE06 was 0.35 eV off on average (16% of their size). That missed our marks, but beat predicting no change between like cases. The others' mean misses were: HISS 0.36 eV (17%), r²SCAN 0.39 eV (18%). At the Si and Ge of a channel, its barriers counted from H₂ in the gas were on average 0.33 eV too low (21%), and its energies to free an H atom 0.48 eV too high (18%). Some of the measured barriers count from H₂ dissolved in the oxide, which could move that first error by 0.1 eV (6%) either way. Those are all in Si, SiGe, SiC or SiO₂, and no other material's, passivant's or step's energy was checked. r²SCAN's anharmonic X–H stretches were on average 2.6% from 12 measured ones, some of them on free surfaces. That failed our check, as it did no better between like cases than predicting no change. Against 10 measured levels of dangling bonds at Si and SiC under SiO₂, HSE06 was 0.58 eV off on average (28% of the gap). That failed our check, as it did no better between like cases than predicting no change. On Si its +1/0 levels were on average 0.31 eV too low (28%), and its 0/−1 levels 0.13 eV too high (12%). On SiC those of a C adatom over a second-layer C, which may not be the measured centre, were 2.01 eV too high (62%). Against 46 measured levels of main-group defects in bulk crystals, placed in the middle of such stacks' channels, HSE06 gave a value for 43, and was 0.13 eV off on average (7% of the gap). That missed our marks, but beat predicting no change between like cases. Against 24 measured levels of transition metals placed likewise, HSE06 was 0.18 eV off on average (13% of the gap). That passed our check. Against 9 measured levels in insulators, which are less surely assigned, HSE06 gave a value for 7, and was 0.54 eV off on average (8% of the insulator's calculated gap), mostly too low. That missed our marks, but beat predicting no change between like cases. Against 36 measured valence offsets at insulators, HSE06 was 0.73 eV off on average (36% of their size), mostly too low. That missed our marks, but beat predicting no change between like cases. HSE06's isotropic hyperfine couplings were a median of 22% from 9 measured ones. That missed our marks, but beat predicting no change between like cases."], "members": [{"member": "2 F", "HSE06": -11.46, "HISS": -12.15, "r²SCAN": -11.67}, {"member": "2 H", "note": "In HSE06's charge +4 the passivant has left the vacancy's neighbours, and bonds only to O124 and O215. That charge's energies and levels are those of the open vacancy with the passivant beside it. In HSE06's charge +3 the passivant has left the vacancy's neighbours, and bonds only to O222 and O78. That charge's energies and levels are those of the open vacancy with the passivant beside it. With the passivant: In HSE06 these atoms have left their sites in the clean stack, by up to 2.0 Å: in charge +4, Si146, Si158 and O222; in charge +3, Si158 and O222; in charge 0, Si146. The energies and levels of such a charge include that rearrangement.", "HSE06": -3.06, "HISS": -3.33, "r²SCAN": -3.05}, {"member": "F", "note": "At mid-gap HSE06 has the charge 0 when bare, and +1 with the passivant. ", "HSE06": -5.91, "HISS": -6.45, "r²SCAN": -5.72}, {"member": "H", "note": "At mid-gap HSE06 has the charge 0 when bare, and +1 with the passivant. In HSE06's charge +3 the passivant has left the vacancy's neighbours, and bonds only to O222. That charge's energies and levels are those of the open vacancy with the passivant beside it. In HSE06's charge +2 the passivant has left the vacancy's neighbours, and bonds only to O222. That charge's energies and levels are those of the open vacancy with the passivant beside it. With the passivant: In HSE06 these atoms have left their sites in the clean stack, by up to 1.7 Å: in charge +3, Si146, Si158 and O222; in charge +2, Si158; in charge −1, Si146. The energies and levels of such a charge include that rearrangement.", "HSE06": -1.66, "HISS": -2.02, "r²SCAN": -1.32}], "agreement": {"margin": 0.05, "all methods": {"on_each_member's_sign": {"agree": 4, "disagree": 0}, "on_each_pair's_order": {"agree": 6, "disagree": 0}}, "HISS against HSE06": {"on_each_member's_sign": {"agree": 4, "disagree": 0}, "on_each_pair's_order": {"agree": 6, "disagree": 0}, "mean_difference": -0.465, "mean_absolute_difference_as_percent_of_the_mean_size": 8.4, "mean_absolute_difference_in_changes_between_members_as_percent_of_their_mean_size": 4.5}, "r²SCAN against HSE06": {"on_each_member's_sign": {"agree": 4, "disagree": 0}, "on_each_pair's_order": {"agree": 6, "disagree": 0}, "mean_difference": 0.0825, "mean_absolute_difference_as_percent_of_the_mean_size": 3.4, "mean_absolute_difference_in_changes_between_members_as_percent_of_their_mean_size": 5.7}}}, {"quantity": "the level +3/+2 with the passivant, in eV over the valence edge of amorphous Al₂O₃", "methods_and_checks": ["Plane-wave PAW DFT, with waves that fade out about a cutoff of 510 eV and end at 561, the one k-point (¼, ¼, ¼) and 0.01 eV of Gaussian smearing. The meta-GGA r²SCAN and the screened hybrid HSE06 each relaxed all the atoms, at a fixed lattice. The learned potential PET-MAD proposed the forms. Each defect is in its lowest held charge, and a group such as OH is whole unless a note says otherwise. A layer's band edges are calculated apart, in the same functional on a k-mesh, and lined up by the potential at its inner atoms. They are the bulk material's, and lack a thin layer's confinement, though a monolayer's are those of the lone sheet. A crystal's have r²SCAN's shift from spin–orbit coupling, which nothing else has, and a glass's lie in the tails of its bands. Against 10 measured activation energies of H₂'s reaction with dangling bonds and of the H's loss, with zero-point terms, HSE06 was 0.35 eV off on average (16% of their size). That missed our marks, but beat predicting no change between like cases. The others' mean misses were: HISS 0.36 eV (17%), r²SCAN 0.39 eV (18%). At the Si and Ge of a channel, its barriers counted from H₂ in the gas were on average 0.33 eV too low (21%), and its energies to free an H atom 0.48 eV too high (18%). Some of the measured barriers count from H₂ dissolved in the oxide, which could move that first error by 0.1 eV (6%) either way. Those are all in Si, SiGe, SiC or SiO₂, and no other material's, passivant's or step's energy was checked. r²SCAN's anharmonic X–H stretches were on average 2.6% from 12 measured ones, some of them on free surfaces. That failed our check, as it did no better between like cases than predicting no change. Against 10 measured levels of dangling bonds at Si and SiC under SiO₂, HSE06 was 0.58 eV off on average (28% of the gap). That failed our check, as it did no better between like cases than predicting no change. On Si its +1/0 levels were on average 0.31 eV too low (28%), and its 0/−1 levels 0.13 eV too high (12%). On SiC those of a C adatom over a second-layer C, which may not be the measured centre, were 2.01 eV too high (62%). Against 46 measured levels of main-group defects in bulk crystals, placed in the middle of such stacks' channels, HSE06 gave a value for 43, and was 0.13 eV off on average (7% of the gap). That missed our marks, but beat predicting no change between like cases. Against 24 measured levels of transition metals placed likewise, HSE06 was 0.18 eV off on average (13% of the gap). That passed our check. Against 9 measured levels in insulators, which are less surely assigned, HSE06 gave a value for 7, and was 0.54 eV off on average (8% of the insulator's calculated gap), mostly too low. That missed our marks, but beat predicting no change between like cases. Against 36 measured valence offsets at insulators, HSE06 was 0.73 eV off on average (36% of their size), mostly too low. That missed our marks, but beat predicting no change between like cases. HSE06's isotropic hyperfine couplings were a median of 22% from 9 measured ones. That missed our marks, but beat predicting no change between like cases."], "members": [{"member": "2 H", "note": "In HSE06 these two charges are never the lowest together. In HSE06's charge +4 the passivant has left the vacancy's neighbours, and bonds only to O124 and O215. That charge's energies and levels are those of the open vacancy with the passivant beside it. In HSE06's charge +3 the passivant has left the vacancy's neighbours, and bonds only to O222 and O78. That charge's energies and levels are those of the open vacancy with the passivant beside it. With the passivant: In HSE06 these atoms have left their sites in the clean stack, by up to 2.0 Å: in charge +4, Si146, Si158 and O222; in charge +3, Si158 and O222; in charge 0, Si146. The energies and levels of such a charge include that rearrangement.", "HSE06": -0.01, "HISS": 0.58, "TASK": -1.38, "r²SCAN": -0.85}, {"member": "H", "note": "In HSE06 these two charges are never the lowest together. In HSE06's charge +3 the passivant has left the vacancy's neighbours, and bonds only to O222. That charge's energies and levels are those of the open vacancy with the passivant beside it. In HSE06's charge +2 the passivant has left the vacancy's neighbours, and bonds only to O222. That charge's energies and levels are those of the open vacancy with the passivant beside it. With the passivant: In HSE06 these atoms have left their sites in the clean stack, by up to 1.7 Å: in charge +3, Si146, Si158 and O222; in charge +2, Si158; in charge −1, Si146. The energies and levels of such a charge include that rearrangement.", "HSE06": 2.39, "HISS": 3.05, "TASK": 1.77, "r²SCAN": 1.43}], "agreement": {"margin": 0.05, "HISS against HSE06": {"on_each_member's_sign": {"agree": 1, "disagree": 0, "too_close_to_tell": 1}, "on_each_pair's_order": {"agree": 1, "disagree": 0}, "mean_difference": 0.625, "mean_absolute_difference_as_percent_of_the_mean_size": 52.1, "mean_absolute_difference_in_changes_between_members_as_percent_of_their_mean_size": 2.9}, "TASK against HSE06": {"on_each_member's_sign": {"agree": 1, "disagree": 0, "too_close_to_tell": 1}, "on_each_pair's_order": {"agree": 1, "disagree": 0}, "mean_difference": -0.995, "mean_absolute_difference_as_percent_of_the_mean_size": 82.9, "mean_absolute_difference_in_changes_between_members_as_percent_of_their_mean_size": 31.2}, "r²SCAN against HSE06": {"on_each_member's_sign": {"agree": 1, "disagree": 0, "too_close_to_tell": 1}, "on_each_pair's_order": {"agree": 1, "disagree": 0}, "mean_difference": -0.9, "mean_absolute_difference_as_percent_of_the_mean_size": 75.0, "mean_absolute_difference_in_changes_between_members_as_percent_of_their_mean_size": 5.0}}}, {"quantity": "the level +2/+1 with the passivant, in eV over the valence edge of amorphous Al₂O₃", "methods_and_checks": ["Plane-wave PAW DFT, with waves that fade out about a cutoff of 510 eV and end at 561, the one k-point (¼, ¼, ¼) and 0.01 eV of Gaussian smearing. The meta-GGA r²SCAN and the screened hybrid HSE06 each relaxed all the atoms, at a fixed lattice. The learned potential PET-MAD proposed the forms. Each defect is in its lowest held charge, and a group such as OH is whole unless a note says otherwise. A layer's band edges are calculated apart, in the same functional on a k-mesh, and lined up by the potential at its inner atoms. They are the bulk material's, and lack a thin layer's confinement, though a monolayer's are those of the lone sheet. A crystal's have r²SCAN's shift from spin–orbit coupling, which nothing else has, and a glass's lie in the tails of its bands. Against 10 measured activation energies of H₂'s reaction with dangling bonds and of the H's loss, with zero-point terms, HSE06 was 0.35 eV off on average (16% of their size). That missed our marks, but beat predicting no change between like cases. The others' mean misses were: HISS 0.36 eV (17%), r²SCAN 0.39 eV (18%). At the Si and Ge of a channel, its barriers counted from H₂ in the gas were on average 0.33 eV too low (21%), and its energies to free an H atom 0.48 eV too high (18%). Some of the measured barriers count from H₂ dissolved in the oxide, which could move that first error by 0.1 eV (6%) either way. Those are all in Si, SiGe, SiC or SiO₂, and no other material's, passivant's or step's energy was checked. r²SCAN's anharmonic X–H stretches were on average 2.6% from 12 measured ones, some of them on free surfaces. That failed our check, as it did no better between like cases than predicting no change. Against 10 measured levels of dangling bonds at Si and SiC under SiO₂, HSE06 was 0.58 eV off on average (28% of the gap). That failed our check, as it did no better between like cases than predicting no change. On Si its +1/0 levels were on average 0.31 eV too low (28%), and its 0/−1 levels 0.13 eV too high (12%). On SiC those of a C adatom over a second-layer C, which may not be the measured centre, were 2.01 eV too high (62%). Against 46 measured levels of main-group defects in bulk crystals, placed in the middle of such stacks' channels, HSE06 gave a value for 43, and was 0.13 eV off on average (7% of the gap). That missed our marks, but beat predicting no change between like cases. Against 24 measured levels of transition metals placed likewise, HSE06 was 0.18 eV off on average (13% of the gap). That passed our check. Against 9 measured levels in insulators, which are less surely assigned, HSE06 gave a value for 7, and was 0.54 eV off on average (8% of the insulator's calculated gap), mostly too low. That missed our marks, but beat predicting no change between like cases. Against 36 measured valence offsets at insulators, HSE06 was 0.73 eV off on average (36% of their size), mostly too low. That missed our marks, but beat predicting no change between like cases. HSE06's isotropic hyperfine couplings were a median of 22% from 9 measured ones. That missed our marks, but beat predicting no change between like cases."], "members": [{"member": "2 H", "note": "In HSE06 these two charges are never the lowest together. In HSE06's charge +4 the passivant has left the vacancy's neighbours, and bonds only to O124 and O215. That charge's energies and levels are those of the open vacancy with the passivant beside it. In HSE06's charge +3 the passivant has left the vacancy's neighbours, and bonds only to O222 and O78. That charge's energies and levels are those of the open vacancy with the passivant beside it. With the passivant: In HSE06 these atoms have left their sites in the clean stack, by up to 2.0 Å: in charge +4, Si146, Si158 and O222; in charge +3, Si158 and O222; in charge 0, Si146. The energies and levels of such a charge include that rearrangement.", "HSE06": 2.53, "HISS": 3.15, "TASK": 1.89, "r²SCAN": 1.66}, {"member": "H", "note": "In HSE06 these two charges are never the lowest together. In HSE06's charge +3 the passivant has left the vacancy's neighbours, and bonds only to O222. That charge's energies and levels are those of the open vacancy with the passivant beside it. In HSE06's charge +2 the passivant has left the vacancy's neighbours, and bonds only to O222. That charge's energies and levels are those of the open vacancy with the passivant beside it. With the passivant: In HSE06 these atoms have left their sites in the clean stack, by up to 1.7 Å: in charge +3, Si146, Si158 and O222; in charge +2, Si158; in charge −1, Si146. The energies and levels of such a charge include that rearrangement.", "HSE06": -0.08, "HISS": 0.43, "TASK": -1.42, "r²SCAN": -0.85}], "agreement": {"margin": 0.05, "HISS against HSE06": {"on_each_member's_sign": {"agree": 1, "disagree": 1}, "on_each_pair's_order": {"agree": 1, "disagree": 0}, "mean_difference": 0.565, "mean_absolute_difference_as_percent_of_the_mean_size": 43.3, "mean_absolute_difference_in_changes_between_members_as_percent_of_their_mean_size": 4.2}, "TASK against HSE06": {"on_each_member's_sign": {"agree": 2, "disagree": 0}, "on_each_pair's_order": {"agree": 1, "disagree": 0}, "mean_difference": -0.99, "mean_absolute_difference_as_percent_of_the_mean_size": 75.9, "mean_absolute_difference_in_changes_between_members_as_percent_of_their_mean_size": 26.8}, "r²SCAN against HSE06": {"on_each_member's_sign": {"agree": 2, "disagree": 0}, "on_each_pair's_order": {"agree": 1, "disagree": 0}, "mean_difference": -0.82, "mean_absolute_difference_as_percent_of_the_mean_size": 62.8, "mean_absolute_difference_in_changes_between_members_as_percent_of_their_mean_size": 3.8}}}, {"quantity": "the level +1/0 with the passivant, in eV over the valence edge of amorphous Al₂O₃", "methods_and_checks": ["Plane-wave PAW DFT, with waves that fade out about a cutoff of 510 eV and end at 561, the one k-point (¼, ¼, ¼) and 0.01 eV of Gaussian smearing. The meta-GGA r²SCAN and the screened hybrid HSE06 each relaxed all the atoms, at a fixed lattice. The learned potential PET-MAD proposed the forms. Each defect is in its lowest held charge, and a group such as OH is whole unless a note says otherwise. A layer's band edges are calculated apart, in the same functional on a k-mesh, and lined up by the potential at its inner atoms. They are the bulk material's, and lack a thin layer's confinement, though a monolayer's are those of the lone sheet. A crystal's have r²SCAN's shift from spin–orbit coupling, which nothing else has, and a glass's lie in the tails of its bands. Against 10 measured activation energies of H₂'s reaction with dangling bonds and of the H's loss, with zero-point terms, HSE06 was 0.35 eV off on average (16% of their size). That missed our marks, but beat predicting no change between like cases. The others' mean misses were: HISS 0.36 eV (17%), r²SCAN 0.39 eV (18%). At the Si and Ge of a channel, its barriers counted from H₂ in the gas were on average 0.33 eV too low (21%), and its energies to free an H atom 0.48 eV too high (18%). Some of the measured barriers count from H₂ dissolved in the oxide, which could move that first error by 0.1 eV (6%) either way. Those are all in Si, SiGe, SiC or SiO₂, and no other material's, passivant's or step's energy was checked. r²SCAN's anharmonic X–H stretches were on average 2.6% from 12 measured ones, some of them on free surfaces. That failed our check, as it did no better between like cases than predicting no change. Against 10 measured levels of dangling bonds at Si and SiC under SiO₂, HSE06 was 0.58 eV off on average (28% of the gap). That failed our check, as it did no better between like cases than predicting no change. On Si its +1/0 levels were on average 0.31 eV too low (28%), and its 0/−1 levels 0.13 eV too high (12%). On SiC those of a C adatom over a second-layer C, which may not be the measured centre, were 2.01 eV too high (62%). Against 46 measured levels of main-group defects in bulk crystals, placed in the middle of such stacks' channels, HSE06 gave a value for 43, and was 0.13 eV off on average (7% of the gap). That missed our marks, but beat predicting no change between like cases. Against 24 measured levels of transition metals placed likewise, HSE06 was 0.18 eV off on average (13% of the gap). That passed our check. Against 9 measured levels in insulators, which are less surely assigned, HSE06 gave a value for 7, and was 0.54 eV off on average (8% of the insulator's calculated gap), mostly too low. That missed our marks, but beat predicting no change between like cases. Against 36 measured valence offsets at insulators, HSE06 was 0.73 eV off on average (36% of their size), mostly too low. That missed our marks, but beat predicting no change between like cases. HSE06's isotropic hyperfine couplings were a median of 22% from 9 measured ones. That missed our marks, but beat predicting no change between like cases."], "members": [{"member": "2 H", "note": "In HSE06 these two charges are never the lowest together. In HSE06's charge +4 the passivant has left the vacancy's neighbours, and bonds only to O124 and O215. That charge's energies and levels are those of the open vacancy with the passivant beside it. In HSE06's charge +3 the passivant has left the vacancy's neighbours, and bonds only to O222 and O78. That charge's energies and levels are those of the open vacancy with the passivant beside it. With the passivant: In HSE06 these atoms have left their sites in the clean stack, by up to 2.0 Å: in charge +4, Si146, Si158 and O222; in charge +3, Si158 and O222; in charge 0, Si146. The energies and levels of such a charge include that rearrangement.", "HSE06": 0.16, "HISS": 0.69, "TASK": -0.76, "r²SCAN": -0.69}, {"member": "F", "HSE06": 3.32, "HISS": 3.99, "TASK": 2.6, "r²SCAN": 2.43}, {"member": "H", "note": "In HSE06's charge +3 the passivant has left the vacancy's neighbours, and bonds only to O222. That charge's energies and levels are those of the open vacancy with the passivant beside it. In HSE06's charge +2 the passivant has left the vacancy's neighbours, and bonds only to O222. That charge's energies and levels are those of the open vacancy with the passivant beside it. With the passivant: In HSE06 these atoms have left their sites in the clean stack, by up to 1.7 Å: in charge +3, Si146, Si158 and O222; in charge +2, Si158; in charge −1, Si146. The energies and levels of such a charge include that rearrangement.", "HSE06": 3.28, "HISS": 3.98, "TASK": 2.68, "r²SCAN": 2.33}], "agreement": {"margin": 0.05, "HISS against HSE06": {"on_each_member's_sign": {"agree": 3, "disagree": 0}, "on_each_pair's_order": {"agree": 2, "disagree": 0, "too_close_to_tell": 1}, "mean_difference": 0.633, "mean_absolute_difference_as_percent_of_the_mean_size": 28.1, "mean_absolute_difference_in_changes_between_members_as_percent_of_their_mean_size": 5.4}, "TASK against HSE06": {"on_each_member's_sign": {"agree": 2, "disagree": 1}, "on_each_pair's_order": {"agree": 2, "disagree": 0, "too_close_to_tell": 1}, "mean_difference": -0.747, "mean_absolute_difference_as_percent_of_the_mean_size": 33.1, "mean_absolute_difference_in_changes_between_members_as_percent_of_their_mean_size": 10.1}, "r²SCAN against HSE06": {"on_each_member's_sign": {"agree": 2, "disagree": 1}, "on_each_pair's_order": {"agree": 2, "disagree": 0, "too_close_to_tell": 1}, "mean_difference": -0.897, "mean_absolute_difference_as_percent_of_the_mean_size": 39.8, "mean_absolute_difference_in_changes_between_members_as_percent_of_their_mean_size": 3.2}}}, {"quantity": "the level 0/−1 with the passivant, in eV over the valence edge of amorphous Al₂O₃", "methods_and_checks": ["Plane-wave PAW DFT, with waves that fade out about a cutoff of 510 eV and end at 561, the one k-point (¼, ¼, ¼) and 0.01 eV of Gaussian smearing. The meta-GGA r²SCAN and the screened hybrid HSE06 each relaxed all the atoms, at a fixed lattice. The learned potential PET-MAD proposed the forms. Each defect is in its lowest held charge, and a group such as OH is whole unless a note says otherwise. A layer's band edges are calculated apart, in the same functional on a k-mesh, and lined up by the potential at its inner atoms. They are the bulk material's, and lack a thin layer's confinement, though a monolayer's are those of the lone sheet. A crystal's have r²SCAN's shift from spin–orbit coupling, which nothing else has, and a glass's lie in the tails of its bands. Against 10 measured activation energies of H₂'s reaction with dangling bonds and of the H's loss, with zero-point terms, HSE06 was 0.35 eV off on average (16% of their size). That missed our marks, but beat predicting no change between like cases. The others' mean misses were: HISS 0.36 eV (17%), r²SCAN 0.39 eV (18%). At the Si and Ge of a channel, its barriers counted from H₂ in the gas were on average 0.33 eV too low (21%), and its energies to free an H atom 0.48 eV too high (18%). Some of the measured barriers count from H₂ dissolved in the oxide, which could move that first error by 0.1 eV (6%) either way. Those are all in Si, SiGe, SiC or SiO₂, and no other material's, passivant's or step's energy was checked. r²SCAN's anharmonic X–H stretches were on average 2.6% from 12 measured ones, some of them on free surfaces. That failed our check, as it did no better between like cases than predicting no change. Against 10 measured levels of dangling bonds at Si and SiC under SiO₂, HSE06 was 0.58 eV off on average (28% of the gap). That failed our check, as it did no better between like cases than predicting no change. On Si its +1/0 levels were on average 0.31 eV too low (28%), and its 0/−1 levels 0.13 eV too high (12%). On SiC those of a C adatom over a second-layer C, which may not be the measured centre, were 2.01 eV too high (62%). Against 46 measured levels of main-group defects in bulk crystals, placed in the middle of such stacks' channels, HSE06 gave a value for 43, and was 0.13 eV off on average (7% of the gap). That missed our marks, but beat predicting no change between like cases. Against 24 measured levels of transition metals placed likewise, HSE06 was 0.18 eV off on average (13% of the gap). That passed our check. Against 9 measured levels in insulators, which are less surely assigned, HSE06 gave a value for 7, and was 0.54 eV off on average (8% of the insulator's calculated gap), mostly too low. That missed our marks, but beat predicting no change between like cases. Against 36 measured valence offsets at insulators, HSE06 was 0.73 eV off on average (36% of their size), mostly too low. That missed our marks, but beat predicting no change between like cases. HSE06's isotropic hyperfine couplings were a median of 22% from 9 measured ones. That missed our marks, but beat predicting no change between like cases."], "members": [{"member": "F", "HSE06": 5.16, "HISS": 6.03, "TASK": 4.85, "r²SCAN": 4.36}, {"member": "H", "note": "In HSE06's charge +3 the passivant has left the vacancy's neighbours, and bonds only to O222. That charge's energies and levels are those of the open vacancy with the passivant beside it. In HSE06's charge +2 the passivant has left the vacancy's neighbours, and bonds only to O222. That charge's energies and levels are those of the open vacancy with the passivant beside it. With the passivant: In HSE06 these atoms have left their sites in the clean stack, by up to 1.7 Å: in charge +3, Si146, Si158 and O222; in charge +2, Si158; in charge −1, Si146. The energies and levels of such a charge include that rearrangement.", "HSE06": 5.2, "HISS": 6.05, "TASK": 4.83, "r²SCAN": 4.41}], "agreement": {"margin": 0.05, "HISS against HSE06": {"on_each_member's_sign": {"agree": 2, "disagree": 0}, "on_each_pair's_order": {"agree": 0, "disagree": 0, "too_close_to_tell": 1}, "mean_difference": 0.86, "mean_absolute_difference_as_percent_of_the_mean_size": 16.6, "mean_absolute_difference_in_changes_between_members_as_percent_of_their_mean_size": null}, "TASK against HSE06": {"on_each_member's_sign": {"agree": 2, "disagree": 0}, "on_each_pair's_order": {"agree": 0, "disagree": 0, "too_close_to_tell": 1}, "mean_difference": -0.34, "mean_absolute_difference_as_percent_of_the_mean_size": 6.6, "mean_absolute_difference_in_changes_between_members_as_percent_of_their_mean_size": null}, "r²SCAN against HSE06": {"on_each_member's_sign": {"agree": 2, "disagree": 0}, "on_each_pair's_order": {"agree": 0, "disagree": 0, "too_close_to_tell": 1}, "mean_difference": -0.795, "mean_absolute_difference_as_percent_of_the_mean_size": 15.3, "mean_absolute_difference_in_changes_between_members_as_percent_of_their_mean_size": null}}}]}